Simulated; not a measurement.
{"formula": "Cs3Ag2Cl2F5", "space_group": "I4/mmm", "property": "relaxed structure and formation energy", "method": {"name": "r²SCAN", "program": "dft", "known_error": "On oxides and halides in our tests, it missed measured formation enthalpies by 0.07 eV per atom and volumes by 1% on average. Its competing phases and elements may have used any of our builds. Put on one zero, their energies agreed within 0.13 meV per atom in nine of ten, but about one magnetic run in fifty ended in another state."}, "notes": ["A learned potential took the relaxation's first steps, and DFT finished it. No distortion of lower symmetry was looked for, except any that an order of spins or orbitals brings, so the crystal may be unstable against one.", "The hull is built from a list of measured and predicted phases of these elements, in the same method. Most of those were relaxed by a learned potential and then loosely by DFT, which in a few left the potential's cell as it was.", "In our tests the cohesive energies of 22 transition metals missed by 0.4 eV per atom on average, and a compound carries its elements' errors in proportion.", "The states at the Fermi level are averaged over about 0.1 eV.", "A label such as Cs1 counts that element's sites, in the structure's order.", "The formation energy is relative to bcc Cs, fcc Ag, Cl₂ molecules and F₂ molecules.", "Our list of phases has no other structure of this formula, so none was compared.", "Without a U, r²SCAN can turn an insulating oxide or halide with moments into a metal.", "r²SCAN can give a metal moments that are too large, or that the real one lacks, and can choose the wrong order."], "values": {"formation_energy_eV_per_atom": -1.978, "energy_above_hull_meV_per_atom": 40, "cohesive_energy_eV_per_atom": 3.21, "band_gap_eV": 0.0, "states_at_fermi_level_per_eV_per_atom": 0.15, "unenhanced_sommerfeld_coefficient_mJ_per_K2_per_mol_of_atoms": 0.35, "density_g_per_cm3": 4.84, "volume_Å3_per_atom": 22.29, "magnetic_order": "antiferromagnetic", "kind_of_order_is_decided_in_this_method": true, "net_moment_μB_per_formula_unit": 0.0, "dimensions_of_bonding": 3, "is_polar": false, "nearest_neighbours_Å": {"Ag–F": 2.13, "Ag–Cl": 2.46, "Cs–F": 3.06}, "neighbours": {"Cs1": "12 F (8 at 3.13 and 4 at 3.30 Å) [CsF₁₂ cuboctahedron]", "Cs2": "4 F at 3.06 Å and 5 Cl (4 at 3.35 and 1 at 3.61 Å)", "Ag": "5 F (1 at 2.13 and 4 at 2.34 Å) and 1 Cl at 2.46 Å [AgF₅Cl octahedron]", "Cl": "1 Ag at 2.46 Å and 5 Cs (4 at 3.35 and 1 at 3.61 Å)", "F1": "2 Ag at 2.13 Å (180° apart) and 4 Cs at 3.30 Å", "F2": "2 Ag at 2.34 Å (178° apart) and 4 Cs (2 at 3.06 and 2 at 3.13 Å)"}, "shortest_distances_of_other_pairs_Å": {"Cs–Ag": 3.82}, "lowest_mixture_of_other_formulas": [{"formula": "Cs2AgF4", "space_group": "Cmce", "share_of_atoms": 0.389, "formation_energy_eV_per_atom": -2.323, "structure_is_from": "the Materials Project"}, {"formula": "Cs3Ag2F7", "space_group": "Ccce", "share_of_atoms": 0.333, "formation_energy_eV_per_atom": -2.225, "structure_is_by_analogy": true}, {"formula": "CsAgCl3", "space_group": "I4/mmm", "share_of_atoms": 0.278, "formation_energy_eV_per_atom": -1.344, "structure_is_from": "the Materials Project"}], "energy_above_that_mixture_meV_per_atom": 40}, "structure": {"cell": {"a": 4.672, "c": 24.508}, "sites": [["Cs", "2a", 0, 0, 0], ["Cs", "4e", 0, 0, 0.1654], ["Ag", "4e", 0, 0, 0.4131], ["Cl", "4e", 0, 0, 0.3126], ["F", "2b", 0, 0, 0.5], ["F", "8g", 0, 0.5, 0.0849]], "relaxed_in": "r²SCAN", "before_relaxation": {"source": "a calculated one from the Alexandria database", "space_group": "I4/mmm", "cell": {"a": 4.74, "c": 25.007}, "sites": [["Cs", "2a", 0, 0, 0], ["Cs", "4e", 0, 0, 0.1665], ["Ag", "4e", 0, 0, 0.4133], ["Cl", "4e", 0, 0, 0.3137], ["F", "2b", 0, 0, 0.5], ["F", "8g", 0, 0.5, 0.0854]]}}, "notes_on_the_results": {"notes": ["Through its 1 Cl and 5 F, Ag shares corners with 5 Ag (Ag–F–Ag 178 to 180°). That count leaves out Cs.", "Its electrons could fill whole bands, but these overlap the next by at least 1.05 eV."]}, "run_times": {"relaxation_and_ground_state": ["The learned potential PET-MAD, first guess at the structure, which DFT may not use (12 atoms): 8 s on 4 vCPUs (AMD EPYC).", "r²SCAN single point, 8 runs (12 atoms): from 11 s (100 k-points, light settings) to 37 s (324 k-points) on 4 vCPUs (Intel Xeon), summing to 2.8 min.", "r²SCAN single point, 7 runs (spin-polarised): from 7 s (24 atoms, 64 k-points, light settings) to 31 s (24 atoms, 100 k-points, light settings) on 16 vCPUs, summing to 2.2 min.", "r²SCAN relaxation, 4 runs (12 atoms): from 9 s (144 k-points, 5 steps) to 42 s (324 k-points, spin-polarised, 4 steps) on 16 vCPUs (Intel Xeon), summing to 88 s.", "r²SCAN single point with band energies (12 atoms, 324 k-points, bands at 87 k-points, spin-polarised): 41 s on 16 vCPUs (Intel Xeon).", "Together these used 81 vCPU-minutes."]}}